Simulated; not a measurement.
{"formula": "YCuSnS3", "space_group": "P2_1/m", "property": "elastic stiffness", "method": {"name": "r²SCAN, from the stresses under strains of about 1% with the atoms relaxed, at 0 K", "program": "dft", "known_error": "In our tests of r²SCAN on semiconductors and insulators without moments, the bulk modulus was typically 6% from the measured one (167 crystals), and the shear modulus 4%, mostly too high (57)."}, "notes": ["The constants are the independent ones, in Voigt's notation, with x along a and y in the plane of a and b.", "The first three moduli are a polycrystal's, as Hill's means of Reuss's and Voigt's bounds, and they give the sound speeds and the Debye temperature. The hydrostatic bulk modulus is a single crystal's, in the limit of zero pressure. The minimum conductivity is Cahill's estimate of what vibrations alone would carry in the same solid fully disordered, at high temperature, and isn't the crystal's.", "An elastically stable crystal can still have unstable vibrations.", "The values leave out spin–orbit coupling.", "The remaining notes are on the crystal's structure and ground state.", "r²SCAN puts Cu's and Ag's filled d levels too high, so such a compound's gap is typically 0.6 to 1.1 eV too narrow, and can close."], "values": {"bulk_modulus_GPa": 43.5, "shear_modulus_GPa": 22.8, "young_modulus_GPa": 58.2, "poisson_ratio": 0.28, "elastically_stable": true, "elastic_constants_GPa": {"C11": 85.5, "C12": 14.7, "C13": 28.0, "C22": 99.4, "C23": 28.1, "C33": 68.5, "C44": 9.5, "C55": 29.8, "C66": 29.0, "C15": -7.5, "C25": 2.0, "C35": -3.8, "C46": 3.8}, "density_g_per_cm3": 4.6, "hydrostatic_bulk_modulus_GPa": 43.2, "bulk_modulus_bounds_GPa": [43.2, 43.9], "shear_modulus_bounds_GPa": [19.7, 25.8], "universal_anisotropy_index": 1.6, "bulk_over_shear_modulus": 1.91, "young_moduli_along_x_y_z_GPa": [72.7, 87.2, 53.6], "linear_compressibilities_along_x_y_z_per_TPa": [7.93, 6.31, 8.92], "longitudinal_sound_speed_km_per_s": 4.01, "transverse_sound_speed_km_per_s": 2.23, "mean_sound_speed_km_per_s": 2.48, "debye_temperature_K": 263, "minimum_lattice_thermal_conductivity_W_per_m_K": 0.6}, "structure": {"cell": {"a": 4.006, "b": 10.279, "c": 6.708, "beta": 106.36}, "sites": [["Y", "2a", 0, 0, 0], ["Cu", "2e", 0.4539, 0.25, 0.9482], ["Sn", "2e", 0.5911, 0.25, 0.5095], ["S", "2e", 0.0671, 0.25, 0.153], ["S", "4f", 0.3735, 0.0692, 0.7312]], "relaxed_in": "r²SCAN", "starting_structure": "a calculated one from the Alexandria database"}, "ground_state": {"method": "r²SCAN", "program": "dft", "energy_above_hull_meV_per_atom": 27, "magnetic_order": "none"}, "run_times": {"this_property": ["r²SCAN relaxation in a fixed cell for the elastic constants, 9 runs (12 atoms, 80 k-points): from 11 s (2 steps) to 20 s (4 steps) on 16 vCPUs (AMD EPYC), summing to 2.4 min."]}}